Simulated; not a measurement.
{"formula": "NiPt", "space_group": "P4/mmm", "property": "vacancy", "of": {"defect": "Pt vacancy", "ends_as": "Ni on Pt's site, 4.6 Å from a vacancy of Ni", "charge": 0}, "method": {"name": "r²SCAN supercell, relaxed in a fixed cell", "program": "dft", "known_error": "In 25 pure metals the vacancy's energy was 0.3 eV from the measured one on average and up to 1.1 eV off; no alloy or metallic compound was checked, and of magnetic compounds only two oxides, whose O vacancies were 0.3 and 0.9 eV too high."}, "notes": ["Those differ slightly, which adds to the error of any difference between the runs, and can by itself fail a check.", "It is in a ferromagnetic supercell of 64 atoms that repeats every 10.5 Å.", "In the compound the chemical potential of Pt is at most its element's, and wherever it is lower, the vacancy costs less by as much.", "The values leave out spin–orbit coupling.", "The remaining notes are on the crystal's structure and ground state.", "r²SCAN can give a metal moments that are too large, or that the real one lacks, and can choose the wrong order."], "caution": "The crystal's structure or ground state is in some doubt; see the notes after the results.", "values": {"formation_energy_with_its_atom_put_in_its_element_eV": 1.5, "the_same_with_no_atom_moved_eV": 2.03, "element_as": "fcc Pt (space group Fm-3m)", "change_of_net_moment_muB": null}, "structure": {"cell": {"a": 2.71, "c": 3.572}, "sites": [["Ni", "1a", 0, 0, 0], ["Pt", "1d", 0.5, 0.5, 0.5]], "relaxed_in": "r²SCAN", "starting_structure": "a calculated one from the Materials Project"}, "ground_state": {"method": "r²SCAN", "program": "dft", "energy_above_hull_meV_per_atom": 0, "magnetic_order": "ferromagnetic"}, "notes_on_the_results": {"notes": ["Relaxing moves the nearest atoms: 8 Ni by 0.03 Å inwards; 4 Pt by 0.05 Å inwards on average. One Ni atom moves into the empty site and leaves its own, so the defect is an antisite, 4.6 Å from a vacancy of Ni. The distances that shorten by 0.4 Å or more, to under 3.6 Å, are 1 Ni–Pt from 4.64 to 2.63 Å, 1 Ni–Pt from 6.02 to 2.65 Å, 1 Ni–Pt from 7.14 to 2.67 Å, 1 Ni–Ni from 6.06 to 2.56 Å, 1 Ni–Ni from 5.42 to 2.56 Å, 1 Ni–Ni from 3.83 to 2.56 Å and 6 more, which may include new bonds.", "The defect could be counted from the undistorted perfect supercell, which has 41.0 μB, or from the one relaxed without it, which has 41.5, so its moment is unsure.", "The vacancy is set against the supercell relaxed without it, which lies 0.19 eV under the undistorted crystal. A learned potential (PET-OMat) gave DFT its first guess, and found no other low minimum by pushing the atoms around this vacancy. The potential also relaxed nearby atoms of other elements into the empty site. Only its lowest result was a further starting structure for DFT, with one Ni moved in from 4.6 Å away, though the nearest Ni lies at 2.6 Å. That led to the lowest form. Its lead over the other forms may include the crystal's own gain. A form with the site still empty could persist behind a barrier, which wasn't calculated. Such a search can miss a still lower form. Also relaxed: the same site from its first guess, 0.51 eV higher (its largest move is Ni's 0.07 Å).", "The remaining notes are on the crystal's structure and ground state.", "Learned potentials relaxed some other structures of this formula and put them higher, and DFT didn't calculate them, so one may still be lower."]}, "run_times": {"this_property": ["The learned potential PET-OMat, relaxations of a supercell with a vacancy (63 atoms, 1 defect position): 46 s on 16 vCPUs (AMD EPYC).", "r²SCAN relaxation in a fixed cell, 3 runs (3×3×3 k-mesh, spin-polarised): from 2.4 min (63 atoms, 8 steps) to 15 min (63 atoms, 10 steps) on 16 vCPUs, summing to 30 min.", "r²SCAN single point, 2 runs (2 atoms, spin-polarised): 7 s (864 k-points) and 10 s (6,144 k-points) on 4 vCPUs (AMD EPYC).", "r²SCAN single point, 3 runs (63 atoms, spin-polarised): from 74 s to 4.7 min (both of those: 3×3×3 k-mesh) on 16 vCPUs, summing to 9.7 min.", "r²SCAN single point, 2 runs (192 k-points, spin-polarised): 15 min (63 atoms) and 61 min (64 atoms) on 32 vCPUs.", "r²SCAN single point (63 atoms, 3×3×3 k-mesh, spin-polarised): 64 min on 16 vCPUs (Intel Xeon).", "Together these used 68 vCPU-hours.", "Its runs, timed or not, include those on the perfect crystal, but not any shared ones behind its element's energy.", "Besides those, the learned potential PET-OMat, relaxations with an atom of another element moved into the empty site: 23 min on 16 vCPUs (AMD EPYC), for 64 vacancies at once."]}}